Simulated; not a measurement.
{"material": "Rh₂Sb on 3C-SiC(001)", "family": "contacts to silicon carbide", "design": {"semiconductor": "3C-SiC", "face": "(001)", "contact": "Rh2Sb"}, "name": "Rh₂Sb on 3C-SiC(001)", "semiconductor": "3C-SiC", "semiconductor_face": "(001)", "contact": "Rh2Sb", "contact_structure": "relaxed from COD 7222905", "contact_space_group": "Pnma", "spin": "none, so any magnetic order is left out", "terminating_element": null, "segregated_element": null, "method": "Periodic cells of alternating semiconductor and contact, each with two interfaces and its own orientation of the contact, which takes the strain. The learned potential PET-MAD chose each cell's endings and arrangement. Our DFT code then relaxed all but the semiconductor's middle in r²SCAN (PAW, 480 eV). A barrier joins r²SCAN's Fermi level to the bulk's HSE06 band edges through the electrostatic potential in that middle, with spin–orbit coupling in the valence edge. It and the interface energy are means of the cell's two interfaces. The interface energy is against the bulk semiconductor and the strained contact, whose strain energy is the learned potential's, at the chemical potentials given, which are in the middle of any range that is left free, and against the pure element for any added atoms. That with no reservoir has each cell at the potentials that favour it least, of those that the two crystals allow. A relaxation has settled once its forces are under 0.12 eV/Å and the next step promises under 0.03 eV, or once they are under 0.35 eV/Å and two steps have gained under 0.03 eV.", "check_against_measurements": {"summary": "This method failed its comparison with measurements on such contacts. Against 8 published barriers of cleanly laid or reacted contacts on bare 6H-SiC, it was 0.39 eV off (root mean square), and 0.18 eV too high on average. Seven more, on oxygen-covered 3C-SiC, were 0.71 eV too low. Over all 15, the difference between two contacts was 0.51 eV off, which is worse than the 0.41 eV of predicting none, and had the right sign in only 12 of 23 pairs that differ by 0.2 eV or more. Most compounds, and interface energies, are unchecked. The calculated gaps are 0.11 to 0.14 eV under the measured ones in Hara's thesis (Kyoto University). So these values are this method's, and aren't known to be a real contact's.", "properties": {}}, "notes": ["every interface is clean and at 0 K; the search lets the outer 3 to 4 Å of each crystal mix, which for a reactive metal can take up most or all of the contact, as that may be only 11 Å thick", "the search is short and can miss the lowest arrangement, and the barriers have no image lowering or band bending", "the k-mesh is shifted to leave out the zone's centre, so states at a band's very edge aren't sampled; a negative barrier means that the Fermi level lies in the band, and its size is rough", "VASP supplied the band edges' small steps from the k-mesh to the true extrema, and the spin–orbit shift"], "electron_barrier_eV": 0.84, "hole_barrier_eV": 1.38, "hse06_band_gap_eV": 2.22, "interface_energy_J_per_m2": 0.99, "interface_energy_with_no_reservoir_J_per_m2": 1.44, "values_are": "means over the cells", "cells_without_a_result": 0, "barrier_standard_error_eV": 0.19, "barrier_standard_error_is": "from the 0.27 eV by which such a contact's cells usually scatter", "chemical_potentials_against_the_elements_eV": {"Si": -0.36, "C": -0.36, "Rh": -0.28, "Sb": -0.55}, "cells": [{"contact_face": "(011)", "contact_strains_percent": [6.1, 2.7], "area_angstrom2": 56.9, "formula": "C54Rh35Sb16Si61", "electron_barrier_eV": 0.84, "hole_barrier_eV": 1.38, "interface_energy_J_per_m2": 0.93, "rough_electron_barriers_at_the_semiconductors_upper_and_lower_faces_from_the_field_in_its_middle_eV": [0.94, 0.74], "k_mesh": [4, 4, 1], "largest_force_eV_per_angstrom": 0.087, "relaxation_settled": true, "thickest_mixed_layer_angstrom": 0.0, "contact_atoms": 51, "contact_atoms_over_3.6_angstrom_from_the_semiconductors": 35, "structure_from_the_learned_potential": {"lattice_angstrom": [[6.157, 0.0, 0.0], [0.0, 9.236, 0.0], [-2.92, -1.544, 37.282]], "species": ["Rh", "Sb", "Rh", "Sb", "Sb", "Sb", "Rh", "Rh", "Rh", "Rh", "Rh", "Si", "Si", "Si", "Si", "Si", "Si", "Si", "C", "C", "C", "C", "C", "C", "Si", "Si", "Si", "Si", "Si", "Si", "C", "C", "C", "C", "C", "C", "Si", "Si", "Si", "Si", "Si", "Si", "C", "C", "C", "C", "C", "C", "Si", "Si", "Si", "Si", "Si", "Si", "C", "C", "C", "C", "C", "C", "Si", "Si", "Si", "Si", "Si", "Si", "C", "C", "C", "C", "C", "C", "Si", "Si", "Si", "Si", "Si", "Si", "C", "C", "C", "C", "C", "C", "Si", "Si", "Si", "Si", "Si", "Si", "C", "C", "C", "C", "C", "C", "Si", "Si", "Si", "Si", "Si", "Si", "C", "C", "C", "C", "C", "C", "Si", "Si", "Si", "Si", "Si", "Si", "C", "C", "C", "C", "C", "C", "Si", "Si", "Si", "Si", "Si", "Si", "Rh", "Rh", "Rh", "Rh", "Rh", "Rh", "Sb", "Sb", "Sb", "Sb", "Rh", "Rh", "Rh", "Rh", "Rh", "Rh", "Rh", "Rh", "Sb", "Sb", "Sb", "Sb", "Rh", "Rh", "Rh", "Rh", "Rh", "Rh", "Rh", "Rh", "Sb", "Sb", "Sb", "Sb", "Rh", "Rh", "Rh", "Rh", "Rh", "Rh"], "cartesian_positions_angstrom": [[5.085, 1.48, -14.88], [1.498, 1.222, -14.412], [3.938, 6.375, -14.194], [1.306, 5.922, -14.224], [4.633, 3.566, -13.632], [4.402, 8.814, -13.38], [3.148, 1.691, -12.275], [0.264, 7.655, -12.204], [-0.004, 1.606, -12.185], [0.02, 4.833, -12.087], [2.951, 4.713, -12.09], [2.923, 7.012, -11.996], [4.736, 7.652, -10.41], [1.55, 1.582, -10.454], [4.629, 1.571, -10.409], [4.588, 4.634, -10.368], [1.51, 4.609, -10.305], [1.41, 7.699, -10.263], [4.621, 9.233, -9.326], [1.561, 0.036, -9.289], [4.608, 3.086, -9.265], [4.627, 6.157, -9.242], [1.531, 3.066, -9.244], [1.531, 6.159, -9.197], [6.155, 0.017, -8.199], [3.095, 9.241, -8.201], [6.147, 3.077, -8.175], [3.076, 3.08, -8.174], [3.088, 6.167, -8.155], [6.145, 6.154, -8.136], [3.083, 1.536, -7.092], [6.15, 1.538, -7.089], [3.082, 7.713, -7.086], [6.153, 7.716, -7.085], [3.08, 4.62, -7.078], [6.152, 4.609, -7.069], [1.54, 1.537, -5.998], [1.539, 7.706, -5.995], [4.616, 1.538, -5.992], [1.539, 4.617, -5.989], [4.617, 7.707, -5.989], [4.614, 4.614, -5.984], [1.54, 3.076, -4.902], [1.539, 6.161, -4.904], [1.539, 0.003, -4.901], [4.617, 3.076, -4.898], [4.617, 6.161, -4.901], [4.617, 0.004, -4.896], [3.079, 0.0, -3.81], [3.079, 3.079, -3.81], [3.079, 6.157, -3.81], [6.157, 0.0, -3.81], [6.157, 3.079, -3.81], [6.157, 6.157, -3.81], [3.079, 1.539, -2.721], [3.079, 4.618, -2.721], [3.079, 7.696, -2.721], [6.157, 1.539, -2.721], [6.157, 4.618, -2.721], [6.157, 7.696, -2.721], [4.618, 7.696, -1.633], [4.618, 1.539, -1.633], [4.618, 4.618, -1.633], [1.539, 7.696, -1.633], [1.539, 1.539, -1.633], [1.539, 4.618, -1.633], [4.618, 0.0, -0.544], [4.618, 3.079, -0.544], [4.618, 6.157, -0.544], [1.539, 0.0, -0.544], [1.539, 3.079, -0.544], [1.539, 6.157, -0.544], [0.0, 6.157, 0.544], [0.0, 0.0, 0.544], [0.0, 3.079, 0.544], [3.079, 6.157, 0.544], [3.079, 0.0, 0.544], [3.079, 3.079, 0.544], [0.0, 7.696, 1.633], [0.0, 1.539, 1.633], [0.0, 4.618, 1.633], [3.079, 7.696, 1.633], [3.079, 1.539, 1.633], [3.079, 4.618, 1.633], [1.539, 4.618, 2.721], [1.539, 7.696, 2.721], [1.539, 1.539, 2.721], [4.618, 4.618, 2.721], [4.618, 7.696, 2.721], [4.618, 1.539, 2.721], [1.539, 6.157, 3.81], [1.539, 0.0, 3.81], [1.539, 3.079, 3.81], [4.618, 6.157, 3.81], [4.618, 0.0, 3.81], [4.618, 3.079, 3.81], [3.082, 3.078, 4.901], [3.082, 6.154, 4.902], [3.082, 0.001, 4.903], [6.154, 3.076, 4.901], [6.155, 6.153, 4.902], [6.154, 0.001, 4.902], [6.152, 7.695, 5.987], [3.084, 7.694, 5.99], [3.084, 1.543, 5.994], [6.152, 1.541, 5.993], [3.085, 4.614, 5.992], [6.152, 4.612, 5.992], [1.538, 7.692, 7.069], [1.54, 1.547, 7.074], [1.541, 4.608, 7.073], [4.62, 7.691, 7.088], [4.618, 1.548, 7.101], [4.618, 4.606, 7.1], [1.543, 0.004, 8.132], [1.533, 6.147, 8.135], [1.541, 3.078, 8.159], [4.617, -0.006, 8.176], [4.619, 6.155, 8.185], [4.617, 3.079, 8.211], [3.061, 6.126, 9.266], [0.014, 0.047, 9.259], [3.066, -0.013, 9.272], [0.013, 6.127, 9.285], [3.044, 3.069, 9.317], [0.037, 3.098, 9.312], [0.302, 7.716, 10.936], [2.85, 7.665, 10.974], [2.944, 4.637, 11.033], [0.134, 1.528, 11.023], [3.094, 1.453, 11.078], [0.067, 4.678, 11.112], [4.615, 3.074, 12.42], [4.686, 7.634, 12.701], [1.503, 5.642, 13.206], [1.583, 0.948, 13.215], [4.078, 5.313, 13.564], [5.116, 0.748, 13.516], [2.635, 8.04, 14.278], [0.338, 3.478, 14.249], [3.158, 2.54, 14.687], [6.074, 7.047, 14.831], [2.181, 5.301, 15.747], [0.895, 0.705, 15.712], [4.397, 0.373, 15.903], [4.799, 4.95, 15.974], [1.46, 7.641, 16.852], [1.633, 3.028, 16.799], [4.004, 7.266, 16.93], [5.219, 2.634, 16.953], [2.763, 0.894, 17.899], [0.316, 5.453, 17.954], [3.34, 4.562, 18.384], [5.83, 9.103, 18.198], [2.177, 7.306, 19.333], [0.943, 2.822, 19.292], [4.512, 2.413, 19.431], [4.727, 6.919, 19.404], [1.295, 0.423, 20.13], [1.705, 5.056, 20.502], [4.061, 0.061, 20.377], [5.291, 4.676, 20.598], [2.929, 2.925, 21.502], [0.154, 7.372, 21.44], [3.472, 6.552, 22.048], [5.882, 1.885, 21.929]]}, "structure_relaxed_in_r2scan": {"lattice_angstrom": [[6.157, 0.0, 0.0], [0.0, 9.236, 0.0], [-2.911, -1.496, 37.226]], "species": ["Rh", "Sb", "Rh", "Sb", "Sb", "Sb", "Rh", "Rh", "Rh", "Rh", "Rh", "Si", "Si", "Si", "Si", "Si", "Si", "Si", "C", "C", "C", "C", "C", "C", "Si", "Si", "Si", "Si", "Si", "Si", "C", "C", "C", "C", "C", "C", "Si", "Si", "Si", "Si", "Si", "Si", "C", "C", "C", "C", "C", "C", "Si", "Si", "Si", "Si", "Si", "Si", "C", "C", "C", "C", "C", "C", "Si", "Si", "Si", "Si", "Si", "Si", "C", "C", "C", "C", "C", "C", "Si", "Si", "Si", "Si", "Si", "Si", "C", "C", "C", "C", "C", "C", "Si", "Si", "Si", "Si", "Si", "Si", "C", "C", "C", "C", "C", "C", "Si", "Si", "Si", "Si", "Si", "Si", "C", "C", "C", "C", "C", "C", "Si", "Si", "Si", "Si", "Si", "Si", "C", "C", "C", "C", "C", "C", "Si", "Si", "Si", "Si", "Si", "Si", "Rh", "Rh", "Rh", "Rh", "Rh", "Rh", "Sb", "Sb", "Sb", "Sb", "Rh", "Rh", "Rh", "Rh", "Rh", "Rh", "Rh", "Rh", "Sb", "Sb", "Sb", "Sb", "Rh", "Rh", "Rh", "Rh", "Rh", "Rh", "Rh", "Rh", "Sb", "Sb", "Sb", "Sb", "Rh", "Rh", "Rh", "Rh", "Rh", "Rh"], "cartesian_positions_angstrom": [[5.042, 1.392, -14.833], [1.454, 1.146, -14.398], [3.921, 6.352, -14.238], [1.299, 5.951, -14.219], [4.597, 3.514, -13.622], [4.415, 8.732, -13.327], [3.138, 1.602, -12.314], [0.338, 7.671, -12.243], [-0.006, 1.606, -12.198], [0.001, 4.835, -12.141], [2.956, 4.724, -12.091], [2.905, 7.004, -11.974], [4.76, 7.651, -10.414], [1.546, 1.576, -10.448], [4.629, 1.557, -10.407], [4.591, 4.641, -10.371], [1.492, 4.614, -10.323], [1.408, 7.706, -10.246], [4.623, 9.226, -9.324], [1.559, 0.04, -9.28], [4.605, 3.083, -9.278], [4.633, 6.157, -9.244], [1.533, 3.071, -9.257], [1.527, 6.157, -9.203], [6.154, 0.016, -8.191], [3.097, 9.237, -8.196], [6.147, 3.076, -8.182], [3.075, 3.082, -8.179], [3.088, 6.166, -8.157], [6.147, 6.152, -8.132], [3.086, 1.537, -7.094], [6.15, 1.539, -7.089], [3.083, 7.709, -7.085], [6.155, 7.713, -7.082], [3.083, 4.619, -7.079], [6.154, 4.608, -7.07], [1.542, 1.537, -6.001], [1.541, 7.705, -5.993], [4.616, 1.539, -5.992], [1.541, 4.615, -5.99], [4.618, 7.706, -5.988], [4.616, 4.614, -5.984], [1.541, 3.075, -4.904], [1.539, 6.16, -4.905], [1.54, 0.004, -4.902], [4.617, 3.076, -4.899], [4.618, 6.16, -4.903], [4.617, 0.004, -4.898], [3.079, 0.0, -3.81], [3.079, 3.079, -3.81], [3.079, 6.157, -3.81], [6.157, 0.0, -3.81], [6.157, 3.079, -3.81], [6.157, 6.157, -3.81], [3.079, 1.539, -2.721], [3.079, 4.618, -2.721], [3.079, 7.696, -2.721], [6.157, 1.539, -2.721], [6.157, 4.618, -2.721], [6.157, 7.696, -2.721], [4.618, 7.696, -1.633], [4.618, 1.539, -1.633], [4.618, 4.618, -1.633], [1.539, 7.696, -1.633], [1.539, 1.539, -1.633], [1.539, 4.618, -1.633], [4.618, 0.0, -0.544], [4.618, 3.079, -0.544], [4.618, 6.157, -0.544], [1.539, 0.0, -0.544], [1.539, 3.079, -0.544], [1.539, 6.157, -0.544], [0.0, 6.157, 0.544], [0.0, 0.0, 0.544], [0.0, 3.079, 0.544], [3.079, 6.157, 0.544], [3.079, 0.0, 0.544], [3.079, 3.079, 0.544], [0.0, 7.696, 1.633], [0.0, 1.539, 1.633], [0.0, 4.618, 1.633], [3.079, 7.696, 1.633], [3.079, 1.539, 1.633], [3.079, 4.618, 1.633], [1.539, 4.618, 2.721], [1.539, 7.696, 2.721], [1.539, 1.539, 2.721], [4.618, 4.618, 2.721], [4.618, 7.696, 2.721], [4.618, 1.539, 2.721], [1.539, 6.157, 3.81], [1.539, 0.0, 3.81], [1.539, 3.079, 3.81], [4.618, 6.157, 3.81], [4.618, 0.0, 3.81], [4.618, 3.079, 3.81], [3.082, 3.076, 4.904], [3.082, 6.152, 4.904], [3.082, -0.002, 4.906], [6.153, 3.074, 4.904], [6.154, 6.149, 4.905], [6.153, -0.003, 4.904], [6.151, 7.689, 5.987], [3.084, 7.69, 5.991], [3.086, 1.539, 5.995], [6.149, 1.536, 5.993], [3.086, 4.612, 5.994], [6.15, 4.606, 5.997], [1.536, 7.687, 7.068], [1.538, 1.535, 7.071], [1.542, 4.602, 7.075], [4.62, 7.685, 7.089], [4.619, 1.54, 7.106], [4.616, 4.599, 7.106], [1.541, -0.007, 8.139], [1.53, 6.146, 8.14], [1.543, 3.063, 8.162], [4.618, -0.016, 8.182], [4.621, 6.145, 8.199], [4.615, 3.071, 8.226], [3.057, 6.126, 9.268], [0.014, 0.017, 9.273], [3.065, -0.027, 9.274], [0.013, 6.122, 9.297], [3.039, 3.037, 9.336], [0.039, 3.09, 9.309], [0.344, 7.696, 10.98], [2.841, 7.656, 10.992], [2.911, 4.647, 11.038], [0.106, 1.516, 11.036], [3.169, 1.391, 11.126], [0.166, 4.676, 11.127], [4.62, 3.162, 12.324], [4.677, 7.774, 12.659], [1.514, 5.767, 13.168], [1.569, 1.108, 13.203], [4.071, 5.406, 13.485], [5.083, 0.87, 13.5], [2.604, 8.169, 14.193], [0.333, 3.579, 14.2], [3.179, 2.617, 14.666], [6.056, 7.085, 14.765], [2.202, 5.356, 15.685], [0.866, 0.787, 15.676], [4.416, 0.439, 15.886], [4.782, 4.99, 15.907], [1.446, 7.701, 16.785], [1.639, 3.09, 16.765], [3.996, 7.318, 16.868], [5.219, 2.707, 16.953], [2.753, 0.919, 17.833], [0.332, 5.47, 17.874], [3.374, 4.573, 18.369], [5.823, 9.13, 18.189], [2.182, 7.287, 19.266], [0.949, 2.793, 19.249], [4.511, 2.402, 19.439], [4.744, 6.926, 19.333], [1.325, 0.405, 20.093], [1.69, 5.042, 20.427], [4.014, 0.038, 20.344], [5.294, 4.69, 20.556], [2.934, 2.971, 21.519], [0.158, 7.408, 21.366], [3.437, 6.573, 21.957], [5.862, 1.826, 21.892]]}}, {"contact_face": "(001)", "contact_strains_percent": [6.1, -1.6], "area_angstrom2": 75.8, "formula": "C80Rh57Sb27Si89", "electron_barrier_eV": 0.83, "hole_barrier_eV": 1.39, "interface_energy_J_per_m2": 1.05, "k_mesh": [4, 2, 1], "largest_force_eV_per_angstrom": 0.032, "relaxation_settled": true, "thickest_mixed_layer_angstrom": 0.0, "contact_atoms": 84, "contact_atoms_over_3.6_angstrom_from_the_semiconductors": 60, "structure_from_the_learned_potential": {"lattice_angstrom": [[6.157, 0.0, 0.0], [0.0, 12.314, 0.0], [-1.839, 1.132, 42.57]], "species": ["Sb", "Sb", "Sb", "Rh", "Rh", "Rh", "Rh", "Sb", "Sb", "Sb", "Rh", "Rh", "Rh", "Rh", "Rh", "Rh", "Rh", "Rh", "Si", "Si", "Si", "Si", "Si", "Si", "Si", "Si", "C", "C", "C", "C", "C", "C", "C", "C", "Si", "Si", "Si", "Si", "Si", "Si", "Si", "Si", "C", "C", "C", "C", "C", "C", "C", "C", "Si", "Si", "Si", "Si", "Si", "Si", "Si", "Si", "C", "C", "C", "C", "C", "C", "C", "C", "Si", "Si", "Si", "Si", "Si", "Si", "Si", "Si", "C", "C", "C", "C", "C", "C", "C", "C", "Si", "Si", "Si", "Si", "Si", "Si", "Si", "Si", "C", "C", "C", "C", "C", "C", "C", "C", "Si", "Si", "Si", "Si", "Si", "Si", "Si", "Si", "C", "C", "C", "C", "C", "C", "C", "C", "Si", "Si", "Si", "Si", "Si", "Si", "Si", "Si", "C", "C", "C", "C", "C", "C", "C", "C", "Si", "Si", "Si", "Si", "Si", "Si", "Si", "Si", "C", "C", "C", "C", "C", "C", "C", "C", "Si", "Si", "Si", "Si", "Si", "Si", "Si", "Si", "C", "C", "C", "C", "C", "C", "C", "C", "Si", "Si", "Si", "Si", "Si", "Si", "Si", "Si", "C", "C", "C", "C", "C", "C", "C", "C", "Si", "Si", "Si", "Si", "Si", "Si", "Si", "Si", "Rh", "Si", "Rh", "Rh", "Rh", "Sb", "Rh", "Rh", "Sb", "Sb", "Rh", "Rh", "Rh", "Sb", "Sb", "Sb", "Rh", "Rh", "Rh", "Rh", "Rh", "Rh", "Sb", "Sb", "Sb", "Rh", "Rh", "Rh", "Rh", "Rh", "Rh", "Sb", "Sb", "Sb", "Rh", "Rh", "Rh", "Rh", "Rh", "Rh", "Sb", "Sb", "Sb", "Rh", "Rh", "Rh", "Rh", "Rh", "Rh", "Sb", "Sb", "Sb", "Rh", "Rh", "Rh", "Rh", "Rh", "Rh", "Sb", "Sb", "Sb", "Rh", "Rh", "Rh", "Rh", "Rh", "Rh"], "cartesian_positions_angstrom": [[1.376, 3.967, -14.894], [1.517, 8.296, -14.888], [1.317, 12.121, -14.741], [5.081, 8.153, -14.847], [4.948, 3.749, -14.658], [4.921, 0.132, -14.429], [1.22, 6.167, -13.523], [4.755, 6.065, -13.455], [4.351, 10.057, -13.344], [3.688, 2.151, -13.087], [1.859, 10.132, -12.981], [3.124, 7.719, -12.228], [3.062, 4.552, -12.217], [6.096, 8.22, -12.163], [0.029, 1.569, -12.098], [6.137, 4.215, -12.091], [5.98, 11.342, -11.942], [3.128, 0.06, -11.699], [1.525, 7.745, -10.48], [4.611, 7.754, -10.427], [1.531, 4.589, -10.425], [4.596, 4.562, -10.414], [1.553, 10.857, -10.4], [1.533, 1.445, -10.351], [4.689, 1.421, -10.335], [4.566, 10.902, -10.245], [4.618, 6.163, -9.35], [1.528, 6.174, -9.352], [1.551, 9.271, -9.314], [4.604, 3.03, -9.29], [1.576, 3.047, -9.289], [4.581, 9.275, -9.28], [1.52, 12.312, -9.146], [4.647, 0.023, -9.077], [6.156, 6.163, -8.242], [3.07, 6.165, -8.244], [0.004, 9.257, -8.207], [0.012, 3.061, -8.201], [3.056, 9.251, -8.182], [3.084, 3.063, -8.18], [3.066, 0.014, -8.082], [0.021, 12.315, -8.055], [6.152, 7.698, -7.13], [0.002, 4.624, -7.13], [3.081, 4.63, -7.123], [3.071, 7.693, -7.119], [3.072, 10.763, -7.047], [0.004, 10.747, -7.041], [0.01, 1.569, -7.038], [3.075, 1.564, -7.036], [1.54, 4.626, -6.018], [4.615, 7.694, -6.017], [4.62, 4.626, -6.018], [1.534, 7.692, -6.015], [4.616, 10.761, -5.972], [4.621, 1.556, -5.969], [1.54, 10.76, -5.964], [1.542, 1.56, -5.96], [1.538, 0.002, -4.891], [1.54, 3.1, -4.894], [1.537, 6.158, -4.913], [1.539, 9.219, -4.895], [4.619, 0.001, -4.895], [4.618, 3.097, -4.898], [4.619, 6.16, -4.914], [4.616, 9.222, -4.898], [3.079, 9.236, -3.81], [3.079, 0.0, -3.81], [3.079, 3.079, -3.81], [3.079, 6.157, -3.81], [6.157, 9.236, -3.81], [6.157, 0.0, -3.81], [6.157, 3.079, -3.81], [0.0, 6.157, -3.81], [3.079, 10.775, -2.721], [3.079, 1.539, -2.721], [3.079, 4.618, -2.721], [3.079, 7.696, -2.721], [6.157, 10.775, -2.721], [6.157, 1.539, -2.721], [6.157, 4.618, -2.721], [0.0, 7.696, -2.721], [4.618, 7.696, -1.633], [4.618, 10.775, -1.633], [4.618, 1.539, -1.633], [4.618, 4.618, -1.633], [1.539, 7.696, -1.633], [1.539, 10.775, -1.633], [1.539, 1.539, -1.633], [1.539, 4.618, -1.633], [4.618, 9.236, -0.544], [4.618, 0.0, -0.544], [4.618, 3.079, -0.544], [4.618, 6.157, -0.544], [1.539, 9.236, -0.544], [1.539, 0.0, -0.544], [1.539, 3.079, -0.544], [1.539, 6.157, -0.544], [0.0, 6.157, 0.544], [0.0, 9.236, 0.544], [0.0, 0.0, 0.544], [0.0, 3.079, 0.544], [3.079, 6.157, 0.544], [3.079, 9.236, 0.544], [3.079, 0.0, 0.544], [3.079, 3.079, 0.544], [0.0, 7.696, 1.633], [0.0, 10.775, 1.633], [0.0, 1.539, 1.633], [0.0, 4.618, 1.633], [3.079, 7.696, 1.633], [3.079, 10.775, 1.633], [3.079, 1.539, 1.633], [3.079, 4.618, 1.633], [1.539, 4.618, 2.721], [1.539, 7.696, 2.721], [1.539, 10.775, 2.721], [1.539, 1.539, 2.721], [4.618, 4.618, 2.721], [4.618, 7.696, 2.721], [4.618, 10.775, 2.721], [4.618, 1.539, 2.721], [1.539, 6.157, 3.81], [1.539, 9.236, 3.81], [1.539, 0.0, 3.81], [1.539, 3.079, 3.81], [4.618, 6.157, 3.81], [4.618, 9.236, 3.81], [4.618, 0.0, 3.81], [4.618, 3.079, 3.81], [3.079, 3.077, 4.901], [3.079, 6.136, 4.898], [3.079, 9.234, 4.891], [3.079, 0.017, 4.898], [6.158, 3.077, 4.908], [6.157, 6.136, 4.904], [6.157, 9.234, 4.898], [0.0, 0.018, 4.904], [3.079, 7.678, 5.96], [3.079, 10.789, 5.96], [-0.0, 7.678, 5.973], [6.157, 10.791, 5.973], [3.079, 4.595, 6.006], [3.079, 1.558, 6.005], [0.0, 1.558, 6.019], [0.0, 4.595, 6.02], [1.548, 10.798, 7.044], [4.61, 7.671, 7.046], [1.548, 7.667, 7.044], [4.61, 10.794, 7.046], [4.609, 1.568, 7.12], [4.609, 4.582, 7.12], [1.55, 4.584, 7.12], [1.549, 1.565, 7.119], [1.553, 9.232, 8.066], [4.608, 9.232, 8.081], [4.602, 6.136, 8.156], [4.601, 0.014, 8.157], [1.552, 6.135, 8.166], [1.551, 0.014, 8.166], [1.557, 3.074, 8.286], [4.604, 3.074, 8.295], [0.014, 9.231, 9.112], [3.068, 9.231, 9.155], [6.147, 6.139, 9.219], [6.147, 0.008, 9.22], [3.085, 6.135, 9.282], [3.084, 0.011, 9.282], [0.011, 3.073, 9.4], [3.072, 3.073, 9.475], [6.156, 7.726, 10.178], [6.156, 10.736, 10.179], [3.073, 7.735, 10.259], [3.072, 10.726, 10.261], [6.154, 4.678, 10.416], [6.155, 1.468, 10.417], [3.078, 4.685, 10.547], [3.077, 1.461, 10.548], [4.646, 10.618, 11.238], [4.647, 7.842, 11.238], [1.499, 7.61, 11.301], [1.496, 10.847, 11.304], [1.462, 5.13, 11.543], [1.462, 1.016, 11.543], [4.694, 1.347, 11.645], [4.696, 4.797, 11.646], [1.454, 9.228, 13.076], [5.315, 9.232, 13.108], [5.044, 3.072, 13.199], [4.965, 11.713, 13.235], [4.97, 6.752, 13.234], [2.664, 3.074, 13.803], [0.95, 4.918, 13.865], [0.954, 1.228, 13.872], [2.534, 6.959, 13.872], [2.53, 11.495, 13.879], [3.912, 9.243, 14.967], [3.848, 1.09, 15.364], [3.854, 5.064, 15.36], [5.576, 3.077, 15.824], [5.5, 11.312, 15.87], [5.503, 7.164, 15.866], [1.948, 3.079, 16.304], [1.92, 7.206, 16.315], [1.915, 11.277, 16.324], [0.091, 1.037, 17.294], [0.092, 5.125, 17.289], [0.048, 9.239, 17.27], [2.665, 1.035, 17.708], [2.665, 5.13, 17.696], [2.689, 9.24, 17.659], [4.348, 11.293, 18.264], [4.379, 3.081, 18.252], [4.351, 7.188, 18.26], [1.212, 11.287, 19.189], [1.226, 3.08, 19.22], [1.205, 7.192, 19.172], [5.736, 1.036, 19.804], [5.732, 5.129, 19.798], [5.73, 9.244, 19.797], [3.149, 1.035, 20.194], [3.145, 5.125, 20.178], [3.136, 9.246, 20.159], [4.981, 11.301, 21.22], [4.974, 3.08, 21.22], [4.982, 7.184, 21.216], [2.375, 11.297, 21.563], [2.382, 3.079, 21.602], [2.369, 7.189, 21.533], [0.711, 1.046, 22.196], [0.714, 5.117, 22.184], [0.703, 9.251, 22.186], [3.806, 1.041, 23.136], [3.818, 5.118, 23.068], [3.847, 9.253, 23.035], [5.466, 11.313, 23.734], [5.484, 3.074, 23.724], [5.432, 7.175, 23.737], [1.893, 11.351, 24.071], [1.914, 3.064, 24.129], [1.869, 7.166, 24.027], [0.055, 1.042, 25.179], [0.067, 5.131, 25.133], [0.025, 9.228, 25.136], [2.689, 1.056, 25.57], [2.689, 5.148, 25.43], [2.649, 9.239, 25.314], [4.404, 11.376, 26.16], [4.39, 3.062, 26.126], [4.374, 7.115, 26.194], [1.275, 11.371, 26.909], [0.935, 3.0, 27.06], [1.301, 7.166, 26.939]]}, "structure_relaxed_in_r2scan": {"lattice_angstrom": [[6.157, 0.0, 0.0], [0.0, 12.314, 0.0], [-1.833, 1.117, 42.589]], "species": ["Sb", "Sb", "Sb", "Rh", "Rh", "Rh", "Rh", "Sb", "Sb", "Sb", "Rh", "Rh", "Rh", "Rh", "Rh", "Rh", "Rh", "Rh", "Si", "Si", "Si", "Si", "Si", "Si", "Si", "Si", "C", "C", "C", "C", "C", "C", "C", "C", "Si", "Si", "Si", "Si", "Si", "Si", "Si", "Si", "C", "C", "C", "C", "C", "C", "C", "C", "Si", "Si", "Si", "Si", "Si", "Si", "Si", "Si", "C", "C", "C", "C", "C", "C", "C", "C", "Si", "Si", "Si", "Si", "Si", "Si", "Si", "Si", "C", "C", "C", "C", "C", "C", "C", "C", "Si", "Si", "Si", "Si", "Si", "Si", "Si", "Si", "C", "C", "C", "C", "C", "C", "C", "C", "Si", "Si", "Si", "Si", "Si", "Si", "Si", "Si", "C", "C", "C", "C", "C", "C", "C", "C", "Si", "Si", "Si", "Si", "Si", "Si", "Si", "Si", "C", "C", "C", "C", "C", "C", "C", "C", "Si", "Si", "Si", "Si", "Si", "Si", "Si", "Si", "C", "C", "C", "C", "C", "C", "C", "C", "Si", "Si", "Si", "Si", "Si", "Si", "Si", "Si", "C", "C", "C", "C", "C", "C", "C", "C", "Si", "Si", "Si", "Si", "Si", "Si", "Si", "Si", "C", "C", "C", "C", "C", "C", "C", "C", "Si", "Si", "Si", "Si", "Si", "Si", "Si", "Si", "Rh", "Si", "Rh", "Rh", "Rh", "Sb", "Rh", "Rh", "Sb", "Sb", "Rh", "Rh", "Rh", "Sb", "Sb", "Sb", "Rh", "Rh", "Rh", "Rh", "Rh", "Rh", "Sb", "Sb", "Sb", "Rh", "Rh", "Rh", "Rh", "Rh", "Rh", "Sb", "Sb", "Sb", "Rh", "Rh", "Rh", "Rh", "Rh", "Rh", "Sb", "Sb", "Sb", "Rh", "Rh", "Rh", "Rh", "Rh", "Rh", "Sb", "Sb", "Sb", "Rh", "Rh", "Rh", "Rh", "Rh", "Rh", "Sb", "Sb", "Sb", "Rh", "Rh", "Rh", "Rh", "Rh", "Rh"], "cartesian_positions_angstrom": [[1.366, 4.028, -14.946], [1.484, 8.347, -14.923], [1.278, 12.14, -14.83], [5.065, 8.15, -14.833], [4.955, 3.736, -14.623], [4.898, 0.152, -14.384], [1.229, 6.214, -13.544], [4.773, 6.072, -13.396], [4.364, 10.061, -13.303], [3.627, 2.183, -13.034], [1.838, 10.195, -13.091], [3.123, 7.767, -12.266], [3.049, 4.56, -12.229], [6.103, 8.211, -12.152], [-0.034, 1.596, -12.111], [6.188, 4.258, -12.088], [6.001, 11.36, -11.917], [3.127, 0.036, -11.735], [1.543, 7.737, -10.48], [4.602, 7.743, -10.427], [1.558, 4.572, -10.403], [4.603, 4.55, -10.417], [1.593, 10.86, -10.378], [1.531, 1.428, -10.367], [4.669, 1.415, -10.318], [4.536, 10.9, -10.24], [4.617, 6.154, -9.355], [1.543, 6.167, -9.354], [1.56, 9.263, -9.316], [4.597, 3.025, -9.285], [1.578, 3.028, -9.289], [4.583, 9.266, -9.284], [1.515, 12.313, -9.137], [4.638, 0.019, -9.071], [6.162, 6.158, -8.246], [3.076, 6.16, -8.239], [0.007, 9.255, -8.214], [0.012, 3.048, -8.204], [3.061, 9.244, -8.175], [3.081, 3.055, -8.168], [3.06, 0.015, -8.075], [0.016, 12.311, -8.052], [6.157, 7.696, -7.134], [0.004, 4.617, -7.135], [3.082, 4.626, -7.119], [3.075, 7.688, -7.115], [3.072, 10.76, -7.049], [0.004, 10.743, -7.045], [0.006, 1.563, -7.036], [3.075, 1.558, -7.027], [1.54, 4.623, -6.017], [4.619, 7.692, -6.018], [4.622, 4.623, -6.018], [1.536, 7.689, -6.015], [4.616, 10.758, -5.974], [4.62, 1.552, -5.965], [1.539, 10.757, -5.966], [1.539, 1.558, -5.958], [1.538, -0.001, -4.893], [1.539, 3.097, -4.894], [1.536, 6.156, -4.915], [1.539, 9.218, -4.897], [4.62, -0.003, -4.896], [4.619, 3.094, -4.898], [4.621, 6.158, -4.916], [4.617, 9.221, -4.9], [3.079, 9.236, -3.81], [3.079, 0.0, -3.81], [3.079, 3.079, -3.81], [3.079, 6.157, -3.81], [6.157, 9.236, -3.81], [6.157, 0.0, -3.81], [6.157, 3.079, -3.81], [0.0, 6.157, -3.81], [3.079, 10.775, -2.721], [3.079, 1.539, -2.721], [3.079, 4.618, -2.721], [3.079, 7.696, -2.721], [6.157, 10.775, -2.721], [6.157, 1.539, -2.721], [6.157, 4.618, -2.721], [0.0, 7.696, -2.721], [4.618, 7.696, -1.633], [4.618, 10.775, -1.633], [4.618, 1.539, -1.633], [4.618, 4.618, -1.633], [1.539, 7.696, -1.633], [1.539, 10.775, -1.633], [1.539, 1.539, -1.633], [1.539, 4.618, -1.633], [4.618, 9.236, -0.544], [4.618, 0.0, -0.544], [4.618, 3.079, -0.544], [4.618, 6.157, -0.544], [1.539, 9.236, -0.544], [1.539, 0.0, -0.544], [1.539, 3.079, -0.544], [1.539, 6.157, -0.544], [0.0, 6.157, 0.544], [0.0, 9.236, 0.544], [0.0, 0.0, 0.544], [0.0, 3.079, 0.544], [3.079, 6.157, 0.544], [3.079, 9.236, 0.544], [3.079, 0.0, 0.544], [3.079, 3.079, 0.544], [0.0, 7.696, 1.633], [0.0, 10.775, 1.633], [0.0, 1.539, 1.633], [0.0, 4.618, 1.633], [3.079, 7.696, 1.633], [3.079, 10.775, 1.633], [3.079, 1.539, 1.633], [3.079, 4.618, 1.633], [1.539, 4.618, 2.721], [1.539, 7.696, 2.721], [1.539, 10.775, 2.721], [1.539, 1.539, 2.721], [4.618, 4.618, 2.721], [4.618, 7.696, 2.721], [4.618, 10.775, 2.721], [4.618, 1.539, 2.721], [1.539, 6.157, 3.81], [1.539, 9.236, 3.81], [1.539, 0.0, 3.81], [1.539, 3.079, 3.81], [4.618, 6.157, 3.81], [4.618, 9.236, 3.81], [4.618, 0.0, 3.81], [4.618, 3.079, 3.81], [3.077, 3.078, 4.902], [3.078, 6.14, 4.899], [3.077, 9.236, 4.892], [3.078, 0.017, 4.9], [6.157, 3.078, 4.909], [6.156, 6.139, 4.905], [6.157, 9.235, 4.898], [-0.001, 0.017, 4.905], [3.078, 7.683, 5.964], [3.078, 10.788, 5.964], [0.0, 7.681, 5.975], [6.157, 10.79, 5.975], [3.076, 4.599, 6.005], [3.076, 1.557, 6.005], [-0.001, 1.557, 6.018], [-0.001, 4.599, 6.018], [1.546, 10.796, 7.049], [4.61, 7.678, 7.047], [1.546, 7.675, 7.049], [4.61, 10.792, 7.047], [4.606, 1.569, 7.116], [4.606, 4.587, 7.116], [1.546, 4.592, 7.118], [1.546, 1.564, 7.118], [1.55, 9.235, 8.083], [4.612, 9.235, 8.088], [4.6, 6.144, 8.154], [4.6, 0.012, 8.154], [1.55, 6.145, 8.169], [1.55, 0.011, 8.169], [1.548, 3.078, 8.272], [4.598, 3.078, 8.281], [0.011, 9.236, 9.13], [3.075, 9.236, 9.161], [6.143, 6.144, 9.216], [6.143, 0.013, 9.216], [3.084, 6.142, 9.279], [3.084, 0.014, 9.279], [0.001, 3.078, 9.381], [3.061, 3.078, 9.454], [6.155, 7.726, 10.198], [6.155, 10.745, 10.198], [3.082, 7.747, 10.268], [3.081, 10.724, 10.268], [6.14, 4.677, 10.403], [6.14, 1.48, 10.403], [3.066, 4.686, 10.525], [3.066, 1.471, 10.524], [4.647, 10.671, 11.265], [4.647, 7.801, 11.265], [1.509, 7.616, 11.31], [1.509, 10.855, 11.311], [1.454, 5.12, 11.528], [1.454, 1.036, 11.528], [4.669, 1.386, 11.609], [4.669, 4.769, 11.61], [1.524, 9.236, 13.108], [5.347, 9.236, 13.095], [5.039, 3.077, 13.192], [4.934, 11.804, 13.234], [4.933, 6.666, 13.233], [2.665, 3.08, 13.838], [0.924, 4.892, 13.856], [0.926, 1.265, 13.857], [2.5, 6.931, 13.873], [2.501, 11.539, 13.878], [3.896, 9.24, 14.935], [3.834, 1.094, 15.388], [3.837, 5.066, 15.386], [5.608, 3.081, 15.807], [5.506, 11.301, 15.849], [5.504, 7.179, 15.848], [1.974, 3.081, 16.36], [1.928, 7.216, 16.32], [1.928, 11.266, 16.327], [0.097, 1.029, 17.278], [0.096, 5.137, 17.275], [0.075, 9.24, 17.272], [2.676, 1.018, 17.727], [2.676, 5.149, 17.718], [2.707, 9.239, 17.664], [4.416, 11.281, 18.269], [4.431, 3.082, 18.258], [4.418, 7.198, 18.271], [1.233, 11.282, 19.196], [1.266, 3.084, 19.224], [1.234, 7.197, 19.188], [5.739, 1.042, 19.794], [5.736, 5.123, 19.792], [5.738, 9.239, 19.804], [3.154, 1.03, 20.205], [3.152, 5.132, 20.193], [3.149, 9.24, 20.154], [5.005, 11.303, 21.225], [5.0, 3.083, 21.235], [5.006, 7.178, 21.235], [2.4, 11.288, 21.574], [2.408, 3.079, 21.615], [2.397, 7.193, 21.566], [0.71, 1.049, 22.205], [0.729, 5.115, 22.189], [0.723, 9.244, 22.185], [3.794, 1.038, 23.164], [3.797, 5.121, 23.107], [3.831, 9.248, 23.064], [5.478, 11.318, 23.727], [5.483, 3.058, 23.742], [5.453, 7.176, 23.744], [1.9, 11.361, 24.086], [1.91, 3.058, 24.132], [1.889, 7.16, 24.072], [0.086, 1.016, 25.207], [0.071, 5.132, 25.129], [0.024, 9.238, 25.152], [2.686, 1.076, 25.604], [2.672, 5.111, 25.472], [2.639, 9.25, 25.335], [4.368, 11.359, 26.121], [4.418, 3.047, 26.163], [4.309, 7.11, 26.153], [1.399, 11.321, 26.929], [0.96, 3.032, 27.134], [1.355, 7.157, 27.011]]}}], "notes_on_the_results": {"notes": ["the search could add or remove atoms at the chemical potentials given, as if from a reservoir, and the interface energy includes what that gained; had the two crystals been their only source, with pure elements left over, the same cells would give 1.44 J/m², or less if those elements reacted in turn"]}, "run_times": ["structure search with the learned potential PET-MAD, 2 runs (166 to 253 atoms): 580 to 1,078 s each on 16 vCPUs (AMD EPYC, Intel Xeon).", "r²SCAN relaxation in our DFT code, 2 runs (166 to 253 atoms): 272 to 610 s each on 16 vCPUs (Intel Xeon).", "r²SCAN single point in our DFT code (166 atoms): 885 s on 16 vCPUs (Intel Xeon).", "r²SCAN single point in our DFT code (253 atoms): 285 s on 16 vCPUs (Intel Xeon)."]}